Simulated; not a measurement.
{"series": "Guests on sites of Cu at the intrinsic stacking fault on (1 1 1) in fcc Cu", "what_changes": "the guest", "about": "These values are gathered from the members' own records, and the series may have further members that aren't given here. A pair of members is compared in the methods that have both. The methods disagree on it if two put it in opposite orders, each by more than any stated margin, and it's otherwise too close to tell if one is within that margin. Signs are counted likewise. A percentage is null where the mean size is within the margin. Agreement between methods doesn't show that they're right.", "quantities": [{"quantity": "the segregation energy on the site nearest the fault's middle, in eV", "methods_and_checks": [{"for": ["a vacancy of Cu"], "about": "Each energy is against a site far from the fault, and is negative where the fault binds the guest. r²SCAN relaxed a member in our DFT code, with plane waves and PAW, and any other functional is a single point on that structure, scaled to its own volume but for HSE06 and TASK. These segregation energies haven't been checked against measurements."}, {"for": ["Li on a site of Cu", "Be on a site of Cu", "Mg on a site of Cu", "Al on a site of Cu", "Si on a site of Cu", "P on a site of Cu", "S on a site of Cu", "Cl on a site of Cu", "Ca on a site of Cu", "Sc on a site of Cu", "Ti on a site of Cu", "V on a site of Cu", "Cr on a site of Cu", "Mn on a site of Cu", "Fe on a site of Cu", "Co on a site of Cu", "Ni on a site of Cu", "Zn on a site of Cu", "Ga on a site of Cu", "Ge on a site of Cu", "As on a site of Cu", "Se on a site of Cu", "Y on a site of Cu", "Zr on a site of Cu", "Nb on a site of Cu", "Mo on a site of Cu", "Ru on a site of Cu", "Rh on a site of Cu", "Pd on a site of Cu", "Ag on a site of Cu", "Cd on a site of Cu", "In on a site of Cu", "Sb on a site of Cu", "Te on a site of Cu", "La on a site of Cu", "Hf on a site of Cu", "Ta on a site of Cu", "W on a site of Cu", "Re on a site of Cu", "Os on a site of Cu", "Ir on a site of Cu", "Pt on a site of Cu", "Au on a site of Cu", "Pb on a site of Cu", "Bi on a site of Cu"], "about": "Each energy is against a site far from the fault, and is negative where the fault binds the guest. r²SCAN relaxed a member in our DFT code, with plane waves and PAW, and any other functional is a single point on that structure, scaled to its own volume but for HSE06 and TASK. No segregation energy has been checked directly. The changes that they imply in an intrinsic fault's energy missed their check against four measured alloys of Cu and Ag, with 5 to 10% of solute: all fell, as measured, but the median error was 75% (8 mJ/m²), and the three of Cu fell too far."}], "members": [{"member": "a vacancy of Cu", "r2SCAN": -0.01, "PBEsol": -0.004, "RPBE": -0.009}, {"member": "Li on a site of Cu", "r2SCAN": -0.02, "PBEsol": -0.019, "RPBE": -0.017}, {"member": "Be on a site of Cu", "r2SCAN": -0.033, "PBEsol": -0.034, "RPBE": -0.024}, {"member": "Mg on a site of Cu", "r2SCAN": -0.045, "PBEsol": -0.045, "RPBE": -0.036}, {"member": "Al on a site of Cu", "r2SCAN": -0.064, "PBEsol": -0.066, "RPBE": -0.047}, {"member": "Si on a site of Cu", "r2SCAN": -0.107, "PBEsol": -0.108, "RPBE": -0.078}, {"member": "P on a site of Cu", "r2SCAN": -0.138, "PBEsol": -0.138, "RPBE": -0.101}, {"member": "S on a site of Cu", "r2SCAN": -0.145, "PBEsol": -0.146, "RPBE": -0.112, "r2SCAN in VASP": -0.142}, {"member": "Cl on a site of Cu", "r2SCAN": -0.13, "PBEsol": -0.132, "RPBE": -0.103}, {"member": "Ca on a site of Cu", "r2SCAN": -0.081, "PBEsol": -0.077, "RPBE": -0.068}, {"member": "Sc on a site of Cu", "r2SCAN": -0.049, "PBEsol": -0.045, "RPBE": -0.039}, {"member": "Ti on a site of Cu", "r2SCAN": 0.003, "PBEsol": 0.002, "RPBE": 0.005}, {"member": "V on a site of Cu", "r2SCAN": 0.02, "PBEsol": 0.027, "RPBE": 0.017}, {"member": "Cr on a site of Cu", "r2SCAN": -0.011, "PBEsol": 0.001, "RPBE": -0.004}, {"member": "Mn on a site of Cu", "r2SCAN": -0.014, "PBEsol": 0.003, "RPBE": -0.003}, {"member": "Fe on a site of Cu", "note": "In r²SCAN our DFT code warned of lowered_symmetry.", "r2SCAN": 0.033, "PBEsol": 0.046, "RPBE": 0.047}, {"member": "Co on a site of Cu", "r2SCAN": 0.105, "PBEsol": 0.048, "RPBE": 0.059}, {"member": "Ni on a site of Cu", "r2SCAN": 0.027, "PBEsol": 0.027, "RPBE": 0.023}, {"member": "Zn on a site of Cu", "r2SCAN": -0.031, "PBEsol": -0.033, "RPBE": -0.024}, {"member": "Ga on a site of Cu", "r2SCAN": -0.065, "PBEsol": -0.068, "RPBE": -0.048}, {"member": "Ge on a site of Cu", "r2SCAN": -0.105, "PBEsol": -0.107, "RPBE": -0.076}, {"member": "As on a site of Cu", "r2SCAN": -0.134, "PBEsol": -0.135, "RPBE": -0.097}, {"member": "Se on a site of Cu", "r2SCAN": -0.149, "PBEsol": -0.151, "RPBE": -0.114}, {"member": "Y on a site of Cu", "r2SCAN": -0.084, "PBEsol": -0.081, "RPBE": -0.07}, {"member": "Zr on a site of Cu", "r2SCAN": -0.034, "PBEsol": -0.034, "RPBE": -0.025}, {"member": "Nb on a site of Cu", "r2SCAN": 0.027, "PBEsol": 0.02, "RPBE": 0.026}, {"member": "Mo on a site of Cu", "r2SCAN": 0.066, "PBEsol": 0.057, "RPBE": 0.056}, {"member": "Ru on a site of Cu", "r2SCAN": 0.037, "PBEsol": 0.038, "RPBE": 0.037}, {"member": "Rh on a site of Cu", "r2SCAN": 0.019, "PBEsol": 0.021, "RPBE": 0.021}, {"member": "Pd on a site of Cu", "r2SCAN": 0.004, "PBEsol": 0.006, "RPBE": 0.006}, {"member": "Ag on a site of Cu", "r2SCAN": -0.016, "PBEsol": -0.015, "RPBE": -0.013}, {"member": "Cd on a site of Cu", "r2SCAN": -0.04, "PBEsol": -0.042, "RPBE": -0.032}, {"member": "In on a site of Cu", "r2SCAN": -0.068, "PBEsol": -0.073, "RPBE": -0.052, "r2SCAN in VASP": -0.069}, {"member": "Sb on a site of Cu", "r2SCAN": -0.14, "PBEsol": -0.144, "RPBE": -0.105}, {"member": "Te on a site of Cu", "r2SCAN": -0.162, "PBEsol": -0.165, "RPBE": -0.122}, {"member": "La on a site of Cu", "r2SCAN": -0.131, "PBEsol": -0.134, "RPBE": -0.109}, {"member": "Hf on a site of Cu", "r2SCAN": -0.035, "PBEsol": -0.035, "RPBE": -0.027}, {"member": "Ta on a site of Cu", "r2SCAN": 0.019, "PBEsol": 0.014, "RPBE": 0.02}, {"member": "W on a site of Cu", "r2SCAN": 0.066, "PBEsol": 0.056, "RPBE": 0.058}, {"member": "Re on a site of Cu", "r2SCAN": 0.072, "PBEsol": 0.065, "RPBE": 0.064}, {"member": "Os on a site of Cu", "r2SCAN": 0.044, "PBEsol": 0.043, "RPBE": 0.044}, {"member": "Ir on a site of Cu", "r2SCAN": 0.021, "PBEsol": 0.021, "RPBE": 0.023}, {"member": "Pt on a site of Cu", "r2SCAN": 0.006, "PBEsol": 0.006, "RPBE": 0.009, "r2SCAN in VASP": 0.007}, {"member": "Au on a site of Cu", "r2SCAN": -0.012, "PBEsol": -0.013, "RPBE": -0.009}, {"member": "Pb on a site of Cu", "r2SCAN": -0.099, "PBEsol": -0.105, "RPBE": -0.074}, {"member": "Bi on a site of Cu", "r2SCAN": -0.131, "PBEsol": -0.136, "RPBE": -0.097}], "agreement": {"margin": 0.01, "all methods": {"on_each_member's_sign": {"agree": 39, "disagree": 0, "too_close_to_tell": 7}, "on_each_pair's_order": {"agree": 910, "disagree": 1, "too_close_to_tell": 124}}, "PBEsol against r2SCAN": {"on_each_member's_sign": {"agree": 40, "disagree": 0, "too_close_to_tell": 6}, "on_each_pair's_order": {"agree": 929, "disagree": 1, "too_close_to_tell": 105}, "mean_difference": -0.00152, "mean_absolute_difference_as_percent_of_the_mean_size": 7.6, "mean_absolute_difference_in_changes_between_members_as_percent_of_their_mean_size": 9.6}, "RPBE against r2SCAN": {"on_each_member's_sign": {"agree": 39, "disagree": 0, "too_close_to_tell": 7}, "on_each_pair's_order": {"agree": 926, "disagree": 0, "too_close_to_tell": 109}, "mean_difference": 0.0107, "mean_absolute_difference_as_percent_of_the_mean_size": 22.9, "mean_absolute_difference_in_changes_between_members_as_percent_of_their_mean_size": 21.9}, "r2SCAN in VASP against r2SCAN": {"on_each_member's_sign": {"agree": 2, "disagree": 0, "too_close_to_tell": 1}, "on_each_pair's_order": {"agree": 3, "disagree": 0}, "mean_difference": 0.001, "mean_absolute_difference_as_percent_of_the_mean_size": 2.3, "mean_absolute_difference_in_changes_between_members_as_percent_of_their_mean_size": 2.6}}}, {"quantity": "the segregation energy on the next site, 3.1 Å from the fault's middle, in eV", "methods_and_checks": [{"for": ["a vacancy of Cu"], "about": "Each energy is against a site far from the fault, and is negative where the fault binds the guest. r²SCAN relaxed a member in our DFT code, with plane waves and PAW, and any other functional is a single point on that structure, scaled to its own volume but for HSE06 and TASK. These segregation energies haven't been checked against measurements."}, {"for": ["Li on a site of Cu", "Be on a site of Cu", "Mg on a site of Cu", "Al on a site of Cu", "Si on a site of Cu", "P on a site of Cu", "S on a site of Cu", "Cl on a site of Cu", "Ca on a site of Cu", "Sc on a site of Cu", "Ti on a site of Cu", "V on a site of Cu", "Cr on a site of Cu", "Mn on a site of Cu", "Fe on a site of Cu", "Co on a site of Cu", "Ni on a site of Cu", "Zn on a site of Cu", "Ga on a site of Cu", "Ge on a site of Cu", "As on a site of Cu", "Se on a site of Cu", "Y on a site of Cu", "Zr on a site of Cu", "Nb on a site of Cu", "Mo on a site of Cu", "Ru on a site of Cu", "Rh on a site of Cu", "Pd on a site of Cu", "Ag on a site of Cu", "Cd on a site of Cu", "In on a site of Cu", "Sb on a site of Cu", "Te on a site of Cu", "La on a site of Cu", "Hf on a site of Cu", "Ta on a site of Cu", "W on a site of Cu", "Re on a site of Cu", "Os on a site of Cu", "Ir on a site of Cu", "Pt on a site of Cu", "Au on a site of Cu", "Pb on a site of Cu", "Bi on a site of Cu"], "about": "Each energy is against a site far from the fault, and is negative where the fault binds the guest. r²SCAN relaxed a member in our DFT code, with plane waves and PAW, and any other functional is a single point on that structure, scaled to its own volume but for HSE06 and TASK. No segregation energy has been checked directly. The changes that they imply in an intrinsic fault's energy missed their check against four measured alloys of Cu and Ag, with 5 to 10% of solute: all fell, as measured, but the median error was 75% (8 mJ/m²), and the three of Cu fell too far."}], "members": [{"member": "a vacancy of Cu", "r2SCAN": 0.002, "PBEsol": 0.005, "RPBE": 0.002}, {"member": "Li on a site of Cu", "r2SCAN": -0.001, "PBEsol": 0.0, "RPBE": -0.001}, {"member": "Be on a site of Cu", "r2SCAN": -0.003, "PBEsol": -0.005, "RPBE": -0.001}, {"member": "Mg on a site of Cu", "r2SCAN": -0.012, "PBEsol": -0.012, "RPBE": -0.009}, {"member": "Al on a site of Cu", "r2SCAN": -0.021, "PBEsol": -0.023, "RPBE": -0.014}, {"member": "Si on a site of Cu", "r2SCAN": -0.04, "PBEsol": -0.043, "RPBE": -0.027}, {"member": "P on a site of Cu", "r2SCAN": -0.059, "PBEsol": -0.061, "RPBE": -0.042}, {"member": "S on a site of Cu", "r2SCAN": -0.07, "PBEsol": -0.071, "RPBE": -0.053, "r2SCAN in VASP": -0.069}, {"member": "Cl on a site of Cu", "r2SCAN": -0.062, "PBEsol": -0.062, "RPBE": -0.047}, {"member": "Ca on a site of Cu", "r2SCAN": -0.03, "PBEsol": -0.029, "RPBE": -0.021}, {"member": "Sc on a site of Cu", "r2SCAN": -0.028, "PBEsol": -0.028, "RPBE": -0.019}, {"member": "Ti on a site of Cu", "r2SCAN": -0.02, "PBEsol": -0.02, "RPBE": -0.011}, {"member": "V on a site of Cu", "r2SCAN": -0.01, "PBEsol": -0.011, "RPBE": -0.004}, {"member": "Cr on a site of Cu", "r2SCAN": -0.01, "PBEsol": -0.01, "RPBE": -0.006}, {"member": "Mn on a site of Cu", "r2SCAN": -0.011, "PBEsol": -0.01, "RPBE": -0.006}, {"member": "Fe on a site of Cu", "note": "In r²SCAN our DFT code warned of lowered_symmetry.", "r2SCAN": -0.004, "PBEsol": -0.004, "RPBE": -0.002}, {"member": "Co on a site of Cu", "r2SCAN": 0.001, "PBEsol": 0.002, "RPBE": 0.004}, {"member": "Ni on a site of Cu", "r2SCAN": 0.001, "PBEsol": 0.002, "RPBE": 0.002}, {"member": "Zn on a site of Cu", "r2SCAN": -0.007, "PBEsol": -0.009, "RPBE": -0.006}, {"member": "Ga on a site of Cu", "r2SCAN": -0.021, "PBEsol": -0.024, "RPBE": -0.015}, {"member": "Ge on a site of Cu", "r2SCAN": -0.041, "PBEsol": -0.044, "RPBE": -0.028}, {"member": "As on a site of Cu", "r2SCAN": -0.059, "PBEsol": -0.061, "RPBE": -0.042}, {"member": "Se on a site of Cu", "r2SCAN": -0.072, "PBEsol": -0.073, "RPBE": -0.053}, {"member": "Y on a site of Cu", "r2SCAN": -0.041, "PBEsol": -0.04, "RPBE": -0.029}, {"member": "Zr on a site of Cu", "r2SCAN": -0.034, "PBEsol": -0.033, "RPBE": -0.022}, {"member": "Nb on a site of Cu", "r2SCAN": -0.022, "PBEsol": -0.022, "RPBE": -0.012}, {"member": "Mo on a site of Cu", "r2SCAN": -0.009, "PBEsol": -0.01, "RPBE": -0.001}, {"member": "Ru on a site of Cu", "r2SCAN": 0.0, "PBEsol": 0.001, "RPBE": 0.006}, {"member": "Rh on a site of Cu", "r2SCAN": -0.001, "PBEsol": 0.0, "RPBE": 0.004}, {"member": "Pd on a site of Cu", "r2SCAN": -0.001, "PBEsol": 0.0, "RPBE": 0.001}, {"member": "Ag on a site of Cu", "r2SCAN": -0.004, "PBEsol": -0.003, "RPBE": -0.003}, {"member": "Cd on a site of Cu", "r2SCAN": -0.011, "PBEsol": -0.012, "RPBE": -0.009}, {"member": "In on a site of Cu", "r2SCAN": -0.023, "PBEsol": -0.026, "RPBE": -0.017, "r2SCAN in VASP": -0.021}, {"member": "Sb on a site of Cu", "r2SCAN": -0.062, "PBEsol": -0.065, "RPBE": -0.045}, {"member": "Te on a site of Cu", "r2SCAN": -0.079, "PBEsol": -0.081, "RPBE": -0.058}, {"member": "La on a site of Cu", "r2SCAN": -0.068, "PBEsol": -0.069, "RPBE": -0.051}, {"member": "Hf on a site of Cu", "r2SCAN": -0.034, "PBEsol": -0.034, "RPBE": -0.023}, {"member": "Ta on a site of Cu", "r2SCAN": -0.026, "PBEsol": -0.027, "RPBE": -0.015}, {"member": "W on a site of Cu", "r2SCAN": -0.014, "PBEsol": -0.015, "RPBE": -0.005}, {"member": "Re on a site of Cu", "r2SCAN": -0.004, "PBEsol": -0.005, "RPBE": 0.003}, {"member": "Os on a site of Cu", "r2SCAN": -0.001, "PBEsol": -0.001, "RPBE": 0.005}, {"member": "Ir on a site of Cu", "r2SCAN": -0.002, "PBEsol": -0.001, "RPBE": 0.003}, {"member": "Pt on a site of Cu", "r2SCAN": -0.002, "PBEsol": -0.001, "RPBE": 0.0, "r2SCAN in VASP": -0.002}, {"member": "Au on a site of Cu", "r2SCAN": -0.004, "PBEsol": -0.004, "RPBE": -0.004}, {"member": "Pb on a site of Cu", "r2SCAN": -0.039, "PBEsol": -0.043, "RPBE": -0.028}, {"member": "Bi on a site of Cu", "r2SCAN": -0.058, "PBEsol": -0.061, "RPBE": -0.041}], "agreement": {"margin": 0.01, "all methods": {"on_each_member's_sign": {"agree": 23, "disagree": 0, "too_close_to_tell": 23}, "on_each_pair's_order": {"agree": 653, "disagree": 0, "too_close_to_tell": 382}}, "PBEsol against r2SCAN": {"on_each_member's_sign": {"agree": 26, "disagree": 0, "too_close_to_tell": 20}, "on_each_pair's_order": {"agree": 713, "disagree": 0, "too_close_to_tell": 322}, "mean_difference": -0.000587, "mean_absolute_difference_as_percent_of_the_mean_size": 5.2, "mean_absolute_difference_in_changes_between_members_as_percent_of_their_mean_size": 6.5}, "RPBE against r2SCAN": {"on_each_member's_sign": {"agree": 23, "disagree": 0, "too_close_to_tell": 23}, "on_each_pair's_order": {"agree": 656, "disagree": 0, "too_close_to_tell": 379}, "mean_difference": 0.00817, "mean_absolute_difference_as_percent_of_the_mean_size": 33.5, "mean_absolute_difference_in_changes_between_members_as_percent_of_their_mean_size": 25.3}, "r2SCAN in VASP against r2SCAN": {"on_each_member's_sign": {"agree": 2, "disagree": 0, "too_close_to_tell": 1}, "on_each_pair's_order": {"agree": 3, "disagree": 0}, "mean_difference": 0.001, "mean_absolute_difference_as_percent_of_the_mean_size": 3.2, "mean_absolute_difference_in_changes_between_members_as_percent_of_their_mean_size": 2.9}}}]}